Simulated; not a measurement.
{"formula": "KB6", "space_group": "Pm-3m", "property": "relaxed structure and ground state", "method": {"name": "optB86b-vdW", "program": "VASP 6.6.1", "in_general": "The crystal is relaxed with density functional theory in VASP, a plane-wave PAW code, using optB86b-vdW, a nonlocal van der Waals functional, with spin. DFT starts from a learned potential's guess (PET-MAD or PET-OMat) where that lies near the starting structure, and from the starting structure too where the guess goes far. A few collinear magnetic orders are tried wherever a moment survives, and the relaxation keeps the starting symmetry unless such an order lowers it. All this is at 0 K, for perfectly ordered crystals, without zero-point energy, spin–orbit coupling or a Hubbard U. VASP gives the energies, forces and stresses, and our own optimiser moves the atoms and the cell, with the stress corrected for the finite cutoff."}, "structure": {"cell": {"a": 4.213}, "sites": [["K", "1a", 0, 0, 0], ["B", "6f", 0.1984, 0.5, 0.5]], "relaxed_in": "optB86b-vdW", "starting_structure": "a calculated one from the Materials Project", "before_relaxation": {"space_group": "Pm-3m", "cell": {"a": 4.212}, "sites": [["K", "1a", 0, 0, 0], ["B", "6f", 0.1989, 0.5, 0.5]]}}, "values": {"volume_Å3_per_atom": 10.68, "density_g_per_cm3": 2.31, "formation_energy_eV_per_atom": -0.061, "band_gap_eV": 0.0, "magnetic_order": "none"}, "notes_on_the_results": {"notes": ["Relaxed KB₆: space group Pm-3m, 7 atoms in the primitive cell, 10.68 Å³ per atom, 2.31 g/cm³", "Neighbours: K has 24 B at 3.09 Å. B has 5 B (1 at 1.67 and 4 at 1.80 Å) and 4 K at 3.09 Å.", "Formation energy: −0.061 eV per atom, from bcc K (space group Im-3m) and α-rhombohedral B (space group R-3m).", "Magnetism: no moments survive from a start with parallel spins.", "Band gap (optB86b-vdW): none, so it is a metal. The density of states at the Fermi level, averaged over about 0.1 eV, is 0.17 per eV per atom."]}, "run_times": {"this_calculation": ["VASP, optB86b-vdW single point, 2 runs (7 atoms): 12 s (54 k-points, spin-polarised, light settings) and 40 s (686 k-points) on 16 vCPUs.", "The learned potential PET-OMat, finite-difference Hessian to precondition DFT's relaxation (7 atoms): 11 s on 4 vCPUs (Intel Xeon).", "VASP, optB86b-vdW relaxation (7 atoms, 256 k-points, 3 steps): 59 s on 16 vCPUs (AMD EPYC).", "VASP, optB86b-vdW single point with band energies (7 atoms, 686 k-points, bands at 78 k-points): 35 s on 16 vCPUs (AMD EPYC).", "Together these used 40 vCPU-minutes."]}}